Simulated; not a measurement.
{"formula": "Ba4Pt", "space_group": "Pm-3m", "property": "orbital make-up of the electronic states", "method": {"name": "r²SCAN, with Löwdin's projections of the states", "program": "our DFT code", "known_error": "In our tests on 61 crystals, our DFT code and VASP agreed within 0.05 eV on a centre and 1 point on a share nine times in ten, but another choice of orbitals often changes a share by 10 to 60% of itself, and typically moves a centre by 0.1 eV, or by 0.3 for an early metal's d and 0.7 for a metal's p."}, "notes": ["Our DFT code projects the states on free atoms' orbitals, made orthogonal by Löwdin's method, and our own script averages over energy, so counts and shares are approximate.", "A shell's centre is the mean energy of the middle 80% of its filled states, over all its element's atoms, and its marks are the means around their 10% and 90% points. Its count includes its share of the bonds, so a formally empty shell has one too.", "Energies are from the Fermi level, and states are counted down to −12 eV, or −17 for Ba 5p. A shell may have gaps between its marks, so its centre is a mean and needn't be a level. Weight in a distant band can pull a mark far out, and the centre too.", "Densities of states are of both spins, and are converged to about 5%, except beside narrow peaks and in dips. Those at the Fermi level are averaged over about 0.1 eV, so beside a steep edge they take in its tail.", "The rest of the states lies in shells that aren't named, such as most elements' outer s, or in no orbital, as between the atoms. Most metals' empty p shells aren't projected on, so their neighbours' counts and shares take in part of that weight.", "The empty d shell of Ba is projected on for the shares, and not for the counts.", "The d shell of Ba is wide enough to take in part of the neighbours' states, so its weight at the Fermi level can be too high.", "These states are calculated without spin–orbit coupling, which would split Ba 5p and Pt 5d."], "values": {"filled_shells": {"Ba 5p": {"electrons_per_atom": 6.0, "centre_eV": -14.38, "lower_mark_eV": -15.0, "upper_mark_eV": -14.1}, "Pt 5d": {"electrons_per_atom": 9.5, "centre_eV": -2.79, "lower_mark_eV": -3.0, "upper_mark_eV": -2.4}}, "states_at_the_fermi_level_per_eV_per_atom": 0.85, "mean_states_per_eV_per_atom_in_ranges_from_the_fermi_level": {"−1.5 to 0 eV": 0.75, "−0.3 to 0 eV": 0.86, "0 to 0.3 eV": 0.56, "0 to 1.5 eV": 1.57}, "shares_at_the_fermi_level_percent": {"Ba 5d": 80, "Pt 5d": 1, "the rest": 19}, "states_at_the_fermi_level_per_eV_per_atom_of_its_element": {"Ba 5d": 0.85, "Pt 5d": 0.044}}, "structure": {"cell": {"a": 6.376}, "sites": [["Ba", "1a", 0, 0, 0], ["Ba", "3c", 0, 0.5, 0.5], ["Pt", "1b", 0.5, 0.5, 0.5]], "relaxed_in": "r²SCAN", "starting_structure": "a calculated one from the Alexandria database"}, "ground_state": {"method": "r²SCAN", "program": "our DFT code", "energy_above_hull_meV_per_atom": 44, "magnetic_order": "none"}, "notes_on_the_results": {"notes": ["Within 1.5 eV of the Fermi level the density of states, per eV and atom and averaged over about 0.1 eV, is highest (2.83) at +0.75 eV. Within 1.5 eV of the Fermi level it is lowest (0.36) at the lower end of that range.", "The remaining notes are on the crystal's structure and ground state.", "Another structure of this formula, one from OQMD in space group P2/m, lies 44 meV per atom below the crystal."]}, "run_times": {"this_property": ["Our DFT code, r²SCAN single point with density of states, 2 runs (5 atoms, 6×6×6 k-mesh, 11×11×11 k-mesh for the density of states): 15 to 23 s each on 4 vCPUs.", "Of these, the runs added for the analysis of the shells (methods run: r²SCAN) used 92 vCPU-seconds.", "Of these, the runs added for the analysis of the Fermi level (methods run: r²SCAN) used 60 vCPU-seconds.", "A calculation may also rest on runs that weren't added for it."]}}